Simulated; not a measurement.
{"film": "amorphous Zn₂SiO₄", "guest": "Mn", "charge": "+2", "method": "Plane-wave PAW DFT in our DFT code, at Γ, in fixed periodic cells with one added atom of the guest. Many starts were proposed by a learned potential, and r²SCAN found every structure here, with a cutoff of 330 eV, coarse grids and a held total spin. Energies are single points at those structures, with a free spin and the program's search for lower electronic states, in r²SCAN, r²SCAN+rVV10 and PBEsol at 570 eV, and in HSE06 and DD-PBE0 at 510 eV. (The cutoffs are smooth, and the program's warnings quote their upper ends, 10% higher.) Another method may prefer another site, spin or path than r²SCAN's. DD-PBE0 is PBE0 with 1/ε∞ of exact exchange, here 0.32. A full shell with a wide gap was tested for a magnetic state only in r²SCAN. There is no spin–orbit coupling, and no thermal or zero-point term. A cell's highest filled and lowest empty Kohn–Sham levels are given where they lie at the guest, shifted for its images, which can put them outside the gap.", "cells": "The film is modelled by 5 periodic cells, with no surface, which were chosen from 8 for a low energy and a wide gap. They were quenched from the melt, with springs to keep hot anions from pairing: 5 by the learned potential NEP89, under 1 GPa, at a median of about 8 K/ps. The learned potential PET-MAD-S 1.6 then annealed each briefly and kept whichever of 320 or more local disturbances lowered it, and r²SCAN+rVV10 relaxed it to zero stress. This record uses 2 of them.", "check_against_measurements": "This film and charge haven't been checked. In the method's main check, which it missed, singly charged ions' barriers in SiO₂ and As₂Se₃ were about a quarter too low. Six looser comparisons were from 56% too low to 31% too high, and four disputed or doubtful measurements were missed by factors of 2 to 9.", "known_errors": "Cells' barriers scatter by a median 21% of their mean. A missed chain leaves a barrier too high, and a missed site too low. Searched twice as hard from another seed, 11 barriers under 2.8 eV moved by a mean of 7% (37% at worst). Higher ones are usually too high: 11 moved by a mean of 12% (39% at worst), mostly downwards. The RPA, at r²SCAN's structures, differed from 113 full shells' barriers by a mean of 4%, and VASP's r²SCAN from 14 barriers by 1%. In cells four times as large, 9 barriers at charge +1 moved by a mean of 1.4%, and 3 other saddles weren't found again. Real films have rarer and deeper traps, and other defects, than a few small cells do.", "film_alone": {"atoms_in_a_cell": {"O": 64, "Si": 16, "Zn": 32}, "density_g_per_cm3": 4.56, "r²SCAN_permittivity_at_Γ_as_a_median_of_three_cells": {"static": 9.92, "optical": 3.15}, "gap_at_Γ_eV": {"r²SCAN": 2.85, "r²SCAN+rVV10": 2.79, "PBEsol": 2.27, "HSE06": 4.15, "DD-PBE0": 5.62}}, "definitions": "A cell's barrier is the highest top on the lowest chain of hops found that takes the guest from its lowest site to a site at least 10 Å away, and counts from the lowest site. The search, in r²SCAN, pulled the guest from the low sites in many directions, ran elastic bands between some of them, converged the saddles that mattered, and relaxed to both sides of each. The other methods were run only at the first site and r²SCAN's one or two highest tops, so they can miss their own highest. It's that atom's own barrier, with no field and no other defect. The charge is the whole cell's, and the barrier has no correction for its images. The film's strain energy is that of its atoms as they stand, with the guest taken away, over the untouched film. Its lasting change compares the last site with the first, each emptied and relaxed. Two of the film's atoms count as bonded up to 0.33 Å over their covalent radii's sum, unless both are Si, Ge, B or P and they share two or more N, O or C neighbours. A bond is listed as broken or made only if their distance also changes by over 0.5 Å, and a metal's contacts with metals, Si or Ge aren't listed.", "this_charge's_mean_energy_over_the_stablest_at_mid-gap_eV": {"r²SCAN": 0.0, "HSE06": 0.0}, "mean_barrier_eV": {"r²SCAN": 2.56, "r²SCAN+rVV10": 2.55, "PBEsol": 2.25, "HSE06": 2.62, "DD-PBE0": 2.64}, "methods_spread_percent_of_r²SCAN's": 15, "methods_agree_on_the_cells'_order": true, "rates": {"about": "log₁₀ of the rate a second of such a move, from each method's mean barrier, with an assumed prefactor of 10¹³ a second, no field, and the film and the charge unchanged. An error of 0.2 eV is 1.5 powers of ten at 400 °C.", "100 °C": {"r²SCAN": -21.6, "r²SCAN+rVV10": -21.4, "PBEsol": -17.4, "HSE06": -22.4, "DD-PBE0": -22.7, "r²SCAN's_slowest_and_fastest_cells": [-25.6, -17.5]}, "400 °C": {"r²SCAN": -6.2, "r²SCAN+rVV10": -6.1, "PBEsol": -3.8, "HSE06": -6.6, "DD-PBE0": -6.8, "r²SCAN's_slowest_and_fastest_cells": [-8.4, -3.9]}}, "by_cell": {"cell 1": {"search": "12 paths that a learned potential proposed, 366 pulls and 17 bands met 160 sites and 54 converged saddles, in 15,430 force calls, of which the last 3,683 gained little or nothing. It had gone on from a lower site that was found after it first ended.", "barrier_eV": {"r²SCAN": 2.26, "r²SCAN+rVV10": 2.26, "PBEsol": 2.07, "HSE06": 2.28, "DD-PBE0": 2.33}, "r²SCAN": {"lowest_site": {"film's_bonds_changed": {"broken": {"Zn–O": 9}, "made": {"Zn–O": 8}}, "neighbours_Å": "O 2.12, O 2.17, O 2.26, O 2.31, O 2.52", "guest's_Bader_charge_e": 1.57, "cell's_moment_μB": 5.0, "guest's_Hirshfeld_moment_μB": 4.65, "highest_filled_level": {"over_the_film's_valence_edge_eV": -0.43, "share_on_the_guest": 0.53}, "film's_strain_energy_eV": 2.4, "atoms_within_3.6_Å_of_the_guest_xyz": "O -0.99 0.07 -1.87; O 1.31 1.39 -1.04; O -2.00 0.32 1.01; O -0.05 -1.22 1.95; O 0.67 -2.41 -0.30; O 2.48 -0.85 0.63; Si 2.25 -1.97 -0.53; Si -1.92 1.87 1.50; O -0.59 1.88 2.42; Si -1.78 -1.29 -2.30; O -1.75 2.80 0.18; Zn 1.99 -1.16 2.48; O 2.40 -1.36 -2.00; Zn -0.92 0.03 3.31; Zn -1.95 2.17 -1.88; Zn 2.66 0.53 -2.34; Si 1.41 2.92 -1.54; Si -1.08 -2.43 2.43"}, "highest_top": {"distance_from_the_lowest_site_Å": 1.9, "film's_bonds_changed_since_then": {"broken": {"Zn–O": 3}, "made": {"Zn–O": 3}}, "neighbours_Å": "O 1.98, O 2.08, O 2.23, O 2.58", "guest's_Bader_charge_e": 1.53, "cell's_moment_μB": 5.0, "guest's_Hirshfeld_moment_μB": 4.61, "film's_strain_energy_eV": 3.88, "atoms_within_3.6_Å_of_the_guest_xyz": "O 0.26 0.54 -1.89; O -1.57 0.75 1.15; O 1.25 -1.81 -0.38; O 1.17 -0.59 2.23; O 2.65 0.47 0.32; O 1.01 1.93 1.70; Si 2.09 0.72 1.83; O -1.23 -2.47 1.09; Zn 0.85 -2.44 1.47; Si -3.07 0.77 0.43; Si 0.24 2.02 -2.55; Zn -0.88 1.73 2.74; Zn 3.18 -1.11 -0.68; Zn -2.36 -1.09 2.26; Si 1.02 -2.88 -1.61; O -2.93 1.57 -0.97; Zn 2.75 1.74 -1.17; O -3.35 -0.83 0.41"}, "hops": [{"top_eV": 2.26, "neighbours_at_the_top_Å": "O 1.98, O 2.08, O 2.23, O 2.58", "next_site_eV": 0.9, "neighbours_there_Å": "O 2.00, O 2.09, O 2.28, O 2.44, O 2.52", "guest_moves_Å": 2.1, "film's_largest_move_Å": 2.9}, {"top_eV": 2.23, "neighbours_at_the_top_Å": "O 1.92, O 2.00, O 2.06, Zn 2.97", "next_site_eV": 1.12, "neighbours_there_Å": "O 1.93, O 2.09, O 2.14, O 2.20, O 2.37", "guest_moves_Å": 4.6, "film's_largest_move_Å": 2.1, "lesser_sites_passed": 4}, {"top_eV": 1.62, "neighbours_at_the_top_Å": "O 1.97, O 1.99, O 2.12, O 2.21", "next_site_eV": 1.11, "neighbours_there_Å": "O 2.01, O 2.04, O 2.08, O 2.10, O 2.58", "guest_moves_Å": 1.1, "film's_largest_move_Å": 1.4, "lesser_sites_passed": 2}, {"top_eV": 1.9, "neighbours_at_the_top_Å": "O 1.93, O 1.99, O 1.99", "next_site_eV": 1.63, "neighbours_there_Å": "O 1.99, O 2.04, O 2.20, O 2.33, O 2.51", "guest_moves_Å": 3.8, "film's_largest_move_Å": 1.2, "lesser_sites_passed": 4}, {"top_eV": 2.15, "neighbours_at_the_top_Å": "O 2.13, O 2.14, O 2.26, O 2.28, O 2.42, O 2.54, Zn 2.81", "next_site_eV": 1.3, "neighbours_there_Å": "O 1.98, O 2.02, O 2.17, O 2.37, O 2.43, O 2.53", "guest_moves_Å": 2.6, "film's_largest_move_Å": 2.6, "lesser_sites_passed": 2}], "film's_bonds_changed_at_the_end": {"broken": {"Zn–O": 8}, "made": {"Zn–O": 10}}, "lasting_change_in_the_film_eV": -0.26}}, "cell 2": {"search": "12 paths that a learned potential proposed, 455 pulls and 26 bands met 267 sites and 61 converged saddles, in 25,217 force calls, of which the last 4,886 gained little or nothing. It had gone on from a lower site that was found after it first ended.", "barrier_eV": {"r²SCAN": 2.86, "r²SCAN+rVV10": 2.84, "PBEsol": 2.43, "HSE06": 2.96, "DD-PBE0": 2.95}, "r²SCAN": {"lowest_site": {"film's_bonds_changed": {"broken": {"Zn–O": 32}, "made": {"Zn–O": 26}}, "neighbours_Å": "O 2.02, O 2.09, O 2.10, O 2.21, O 2.28", "guest's_Bader_charge_e": 1.55, "cell's_moment_μB": 5.0, "guest's_Hirshfeld_moment_μB": 4.55, "highest_filled_level": {"over_the_film's_valence_edge_eV": 1.17, "share_on_the_guest": 0.66}, "film's_strain_energy_eV": 2.48, "atoms_within_3.6_Å_of_the_guest_xyz": "O 0.54 -0.29 -1.92; O -0.73 1.95 0.15; O 1.00 -1.78 0.51; O -1.99 -0.93 0.26; O -0.57 -0.06 2.21; Si -2.10 -0.55 1.84; O 2.53 1.06 1.15; Zn 0.70 -1.57 2.43; Zn -1.09 -0.32 -2.93; Si 0.11 3.13 -0.58; Si 0.59 -3.30 0.13; Si 1.92 -0.38 -2.77; O 0.56 2.71 -2.09; Zn -2.36 2.32 1.18; Zn 3.54 -0.05 -0.08"}, "highest_top": {"distance_from_the_lowest_site_Å": 4.5, "film's_bonds_changed_since_then": {"broken": {"Zn–O": 7}, "made": {"Zn–O": 6, "Si–O": 1}}, "neighbours_Å": "O 1.98, O 2.02, O 2.19, O 2.28, O 2.54, O 2.60, Zn 2.65", "guest's_Bader_charge_e": 1.48, "cell's_moment_μB": 5.0, "guest's_Hirshfeld_moment_μB": 4.48, "highest_filled_level": {"over_the_film's_valence_edge_eV": 1.17, "share_on_the_guest": 0.56}, "film's_strain_energy_eV": 4.15, "atoms_within_3.6_Å_of_the_guest_xyz": "O -1.97 -0.05 0.11; O 1.76 -0.80 -0.58; O -0.38 -1.15 -1.83; O 0.36 1.70 -1.48; Si -1.83 0.18 1.70; O -0.80 -1.07 2.16; O -1.00 1.54 1.84; Zn 2.21 1.24 -0.78; Zn -0.78 0.53 -2.63; Si 1.19 -1.52 -2.01; O 1.77 2.03 0.92; O 2.31 -0.22 2.11; Zn -2.96 -0.59 -1.40; Zn 0.91 -1.11 3.08; Zn 2.96 -1.66 0.81; Si -0.39 3.22 -1.35"}, "hops": [{"top_eV": 1.53, "neighbours_at_the_top_Å": "O 1.92, O 1.99, O 2.00, O 2.58", "next_site_eV": 0.87, "neighbours_there_Å": "O 2.06, O 2.07, O 2.11, O 2.20, O 2.36", "guest_moves_Å": 2.9, "film's_largest_move_Å": 1.5, "lesser_sites_passed": 1}, {"top_eV": 2.86, "neighbours_at_the_top_Å": "O 1.98, O 2.02, O 2.19, O 2.28, O 2.54, O 2.60, Zn 2.65", "next_site_eV": 1.27, "neighbours_there_Å": "O 2.10, O 2.16, O 2.21, O 2.21, O 2.41, O 2.44", "guest_moves_Å": 4.6, "film's_largest_move_Å": 1.1, "lesser_sites_passed": 3}, {"top_eV": 1.73, "neighbours_at_the_top_Å": "O 2.13, O 2.22, O 2.28, O 2.29, O 2.47, Si 2.51, O 2.53", "next_site_eV": 1.48, "neighbours_there_Å": "O 2.02, O 2.12, O 2.24, O 2.25, O 2.33", "guest_moves_Å": 2.2, "film's_largest_move_Å": 0.6, "lesser_sites_passed": 1}, {"top_eV": 2.23, "top_is": "the highest point of a pull or a band, as no saddle converged", "neighbours_at_the_top_Å": "O 1.98, O 2.07, O 2.29, O 2.37, O 2.47", "next_site_eV": 2.0, "neighbours_there_Å": "O 1.96, O 2.03, O 2.10, O 2.21", "guest_moves_Å": 1.4, "film's_largest_move_Å": 0.5}, {"top_eV": 2.19, "neighbours_at_the_top_Å": "O 1.95, O 1.97, O 2.03, O 2.43", "next_site_eV": 1.86, "neighbours_there_Å": "O 2.00, O 2.05, O 2.07, O 2.09", "guest_moves_Å": 2.1, "film's_largest_move_Å": 0.3}, {"top_eV": 2.74, "neighbours_at_the_top_Å": "O 1.94, O 1.96, O 1.98, Zn 2.65", "next_site_eV": 2.57, "neighbours_there_Å": "O 1.93, O 1.95, O 2.07, O 2.18", "guest_moves_Å": 2.6, "film's_largest_move_Å": 1.7, "lesser_sites_passed": 1}], "film's_bonds_changed_at_the_end": {"broken": {"Zn–O": 11}, "made": {"Zn–O": 11, "Si–O": 1}}, "lasting_change_in_the_film_eV": 0.04}}}, "run_times": ["further relaxations at one charge, in r²SCAN at the searches' cutoff, in our DFT code, 2 runs (113 atoms): 133 to 140 s each on one H100.", "a stretch of the search for hops, in r²SCAN at the searches' cutoff, in our DFT code, 8 runs (113 atoms): 553 to 2,619 s each on one H100.", "searches for saddles and their ends with a learned potential, and not DFT, 8 runs (113 atoms): 238 to 595 s each on one shared H100.", "saddles from proposed paths, in r²SCAN at the searches' cutoff, in our DFT code, 4 runs (113 atoms): 83 to 193 s each on one H100.", "relaxations of the film with the guest taken out, in r²SCAN at the searches' cutoff, in our DFT code, 4 runs (112 atoms): 148 to 415 s each on 4 vCPUs (AMD EPYC 9755).", "single points in r²SCAN, with the search for lower states, in our DFT code, 10 runs (112 to 113 atoms): 111 to 791 s each on 8 vCPUs (AMD EPYC 9755).", "single points in r²SCAN, then r²SCAN+rVV10, then PBEsol, with the search for lower states, in our DFT code, 6 runs (113 atoms): 218 to 606 s each on 8 vCPUs (AMD EPYC 9755).", "single points in HSE06, then DD-PBE0, with the search for lower states, in our DFT code, 6 runs (113 atoms): 26 to 34 s each on one H100.", "bands that could complete a lower chain, in r²SCAN at the searches' cutoff, in our DFT code (113 atoms): 49 s on one H100."]}